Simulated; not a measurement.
{"formula": "Ge4TeSe3", "space_group": "R3m", "property": "surface energy and band edges", "of": {"face": "(2 1 -3 1)", "terminations": ["GeSe (out of GeTeSe), with half a plane of Ge at 1.16 Å, half a plane of Se at 1.28 Å and Ge at 2.41 Å beneath it as cut", "half a plane of Se, with half a plane of Ge at 0.17 Å, Te (out of GeTeSe) at 1.29 Å and Ge at 1.38 Å beneath it as cut"]}, "method": {"name": "r²SCAN+rVV10 on a slab", "program": "dft"}, "notes": ["The cut isn't flat, but goes round some atoms.", "The slab's two sides differ, so its energy and stress are their means, and any pair of numbers is in the order of the terminations.", "The slab is bare and stoichiometric. A learned potential (PET-OMat) chose its cut.", "The values leave out spin–orbit coupling.", "The remaining notes are on the crystal's structure and ground state.", "The ground state's two gaps alone don't show whether spin–orbit coupling has inverted the bands.", "With spin–orbit coupling a gap in r²SCAN+rVV10 is usually too narrow, unless the bands are inverted, so it needn't be nearer the real one than the gap without."], "caution": "Some of these results are doubtful; see the notes after them.", "structure": {"cell": {"a": 7.955, "c": 10.702}, "sites": [["Ge", "3a", 0, 0, 0], ["Ge", "9b", 0.1599, 0.8401, 0.3338], ["Te", "3a", 0, 0, 0.5296], ["Se", "9b", 0.1672, 0.8328, 0.8763]], "relaxed_in": "r²SCAN+rVV10", "starting_structure": "an ordered model of a disordered alloy, made by putting other elements into a structure from the Materials Project or the Crystallography Open Database and relaxing it with the learned potential PET-OMat", "slab": {"atoms": 56, "thickness_A": 17.7, "surface_cell": {"a": 5.82, "b": 13.33, "gamma": 85.2}}}, "values": {"mean_surface_energy_J_per_m2": null, "ionisation_energy_eV": null, "electron_affinity_eV": null}, "ground_state": {"method": "r²SCAN+rVV10", "program": "dft", "energy_above_hull_meV_per_atom": 65, "magnetic_order": "none"}, "notes_on_the_results": {"notes": ["As cut, the slab seems to have an electric field inside, from a polar cut or from charge that passes between its sides, and it wasn't relaxed. Another termination of this face needn't have one. Such a field tilts a slab's levels, and makes its energy depend on its thickness. So its figures are unreliable, and none is given as a value.", "The cut breaks 3.9 Ge–Se (2.66 Å) and 3.9 Ge–Te (2.81 Å) bonds per nm², besides 7.8 Ge–Se (3.24 Å) contacts, for the two new faces together.", "The remaining notes are on the crystal's structure and ground state.", "In r²SCAN+rVV10, a gap as narrow as this crystal's is often half the real one, or less."], "on_the_method": {"known_error": "None applies, since it gives no value."}}, "run_times": {"this_property": ["The learned potential PET-OMat, first guess at the structure, which DFT may not use (8 atoms): 8 s on 4 vCPUs (AMD EPYC).", "The learned potential PET-OMat, screening and relaxations of candidate slabs, 5 runs (at most 128 atoms): from 45 s (1 face) to 3.8 min (12 faces) on 16 vCPUs, summing to 8.7 min.", "r²SCAN+rVV10 single point, 21 runs: from 10 s (8 atoms, 168 k-points) to 3.8 min (80 atoms, 35 k-points, cell with vacuum) on 16 vCPUs (AMD EPYC), summing to 23 min.", "r²SCAN+rVV10 single point, 5 runs: from 17 s (8 atoms, 150 k-points) to 31 s (8 atoms, 210 k-points) on 4 vCPUs (AMD EPYC), summing to 2.0 min.", "r²SCAN+rVV10 relaxation in a fixed cell, 2 runs (12 k-points, cell with vacuum, 6 steps): 43 s (24 atoms) and 43 s (40 atoms) on 16 vCPUs (AMD EPYC).", "r²SCAN+rVV10 single point with band energies (40 atoms, 20 k-points, bands at 29 k-points, cell with vacuum): 91 s on 16 vCPUs (AMD EPYC).", "r²SCAN+rVV10 single point with band energies (8 atoms, 108 k-points, bands at 1 k-point): 10 s on 4 vCPUs (AMD EPYC).", "HSE06 single point with band energies, 3 runs (8 atoms, 108 k-points, bands at 3 k-points): 34 to 50 s each on 16 vCPUs (AMD EPYC), summing to 2.2 min.", "HSE06 single point (24 atoms, 6 k-points, cell with vacuum): 8.5 min on 16 vCPUs (AMD EPYC).", "Together these used 12 vCPU-hours.", "These runs were for 9 cuts of its faces together."]}}